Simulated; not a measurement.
{"formula": "Ba2GaAsO", "space_group": "P2_1/m", "property": "band gap", "method": {"name": "HSE06, without phonons or spin–orbit coupling, but for the values that name the coupling", "program": "dft"}, "notes": ["HSE06's band edges were sought on its k-mesh, at points where the ground state's bands lie at or near their edges, and where its own levels pointed to a narrower gap. So a place that symmetry doesn't fix is usually taken from those bands, and is only rough.", "The change that spin–orbit coupling makes to the gap is from HSE06 made self-consistent with it.", "Coordinates of k are in the reciprocal axes of the conventional cell."], "structure": {"cell": {"a": 6.519, "b": 4.44, "c": 9.445, "beta": 100.71}, "sites": [["Ba", "2e", 0.1923, 0.25, 0.401], ["Ba", "2e", 0.6995, 0.25, 0.9379], ["Ga", "2e", 0.6692, 0.25, 0.3177], ["As", "2e", 0.1481, 0.25, 0.7795], ["O", "2e", 0.4045, 0.25, 0.1934]], "relaxed_in": "r²SCAN+rVV10", "starting_structure": "a calculated one from the Alexandria database"}, "values": {"band_gap_eV": 0.33, "gap_type": "indirect", "valence_top_at": "near k = (0.48, 0.13, 0.06)", "conduction_bottom_at": "zone-boundary point k = (0.5, 0, −0.5)", "least_direct_gap_eV": 0.49, "least_direct_gap_at": "zone-boundary point k = (0.5, 0, −0.5)", "band_gap_with_spin_orbit_eV": 0.33, "valence_top_with_spin_orbit_at": "near k = (0.5, 0.14, 0)", "least_direct_gap_with_spin_orbit_eV": 0.49}, "ground_state": {"method": "r²SCAN+rVV10", "program": "dft", "energy_above_hull_meV_per_atom": 67, "band_gap_eV": 0.16, "magnetic_order": "none"}, "notes_on_the_results": {"on_the_method": {"known_error": "In our tests on 27 semiconductors to which it gave under 1 eV, HSE06 missed the measured gap by 0.2 eV on average."}}, "run_times": {"this_property": ["HSE06 single point with band energies, 6 runs (10 atoms): from 18 s (18 k-points, bands at 4 k-points) to 47 s (72 k-points, bands at 5 k-points) on 16 vCPUs (AMD EPYC), summing to 2.6 min.", "r²SCAN+SOC single point with band energies (10 atoms, 48 k-points, with a search for the band edges over many further k-points): 17 s on 16 vCPUs (AMD EPYC).", "HSE06+SOC single point with band energies, 4 runs (10 atoms, 18 k-points): from 2.1 min (bands at 3 k-points) to 3.3 min (bands at 10 k-points) on 16 vCPUs (AMD EPYC), summing to 10 min.", "r²SCAN single point, 2 runs (10 atoms): 9 s (36 k-points) and 15 s (144 k-points) on 4 vCPUs (AMD EPYC).", "r²SCAN single point with band energies (10 atoms, 80 k-points, bands at 163 k-points): 11 s on 16 vCPUs (AMD EPYC).", "r²SCAN single point with band energies, 2 runs (10 atoms, 80 k-points): 12 s (bands at 15 k-points) and 18 s (bands at 39 k-points) on 4 vCPUs (AMD EPYC).", "Together these used 3.6 vCPU-hours."]}}